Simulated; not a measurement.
{"formula": "MgRuSb", "space_group": "Pnma", "property": "electric field gradients and quadrupole couplings", "method": {"name": "r²SCAN", "program": "dft", "known_error": "In our tests on 74 crystals, 83 quadrupole couplings of various elements lay typically 10% from the measured ones, and within 25% four times in five, though small ones can be far off."}, "notes": ["The gradients are for atoms at rest. Vzz is the tensor's principal value of largest size. A coupling is the size of eQVzz/h, for the isotope's tabulated quadrupole moment Q (Stone, IAEA, INDC(NDS)-0833, 2021).", "Spin–orbit coupling is left out, which can move the gradients at and beside Sb. In our tests it moved some heavy elements' by next to nothing, and Bi's in Bi₂Se₃ by over half."], "caution": "Some of these results are doubtful; see the notes after them.", "structure": {"cell": {"a": 7.078, "b": 4.448, "c": 7.294}, "sites": [["Mg", "4c", 0.0139, 0.25, 0.1848], ["Ru", "4c", 0.3557, 0.25, 0.9618], ["Sb", "4c", 0.2137, 0.25, 0.6306]], "relaxed_in": "r²SCAN", "starting_structure": "a calculated one from the Alexandria database"}, "values": {"sites": {"Mg": {"Vzz_1e21_V_per_m2": -1.97, "asymmetry": 0.19, "isotope": "25Mg", "quadrupole_coupling_size_MHz": 9.48, "highest_NQR_line_MHz": 2.82}, "Ru": {"Vzz_1e21_V_per_m2": -3.01, "asymmetry": 0.65, "isotope": "101Ru", "quadrupole_coupling_size_MHz": 33.5, "highest_NQR_line_MHz": 9.38}, "Sb": {"Vzz_1e21_V_per_m2": 16.0, "asymmetry": 0.4, "Vzz_axis": "at 84° to its shortest bond (to Ru)", "isotope": "121Sb", "quadrupole_coupling_size_MHz": 211, "highest_NQR_line_MHz": 61.4}}}, "ground_state": {"method": "r²SCAN", "program": "dft", "energy_above_hull_meV_per_atom": 101, "magnetic_order": "none"}, "notes_on_the_results": {"notes": ["By Löwdin's projections, Sb's p orbital along the axis of Vzz holds 1.26 electrons, and the two across it 1.28 each on average. These counts move charge from anions to cations, so they compare only between sites with like neighbours, and to about 0.03 electron. In our tests an imbalance of under 0.2 electron followed the gradient poorly.", "At Mg and Ru, a coarser mesh of k-points may change the gradient by up to a quarter, or by 0.04 × 10²¹ V/m² where it is small.", "The remaining notes are on the crystal's structure and ground state.", "The crystal lies 101 meV per atom above another structure of this formula, one from Alexandria in space group P4/nmm."]}, "run_times": {"this_property": ["r²SCAN single point with electric field gradients, 2 runs (12 atoms): 6 s (400 k-points) and 9 s (840 k-points) on 16 vCPUs (AMD EPYC).", "r²SCAN single point (12 atoms, 400 k-points): 10 s on 16 vCPUs (AMD EPYC).", "Together these used 6.7 vCPU-minutes."]}}